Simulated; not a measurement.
{"formula": "BaPt4Ge12", "space_group": "Im-3", "property": "vacancy", "of": {"defect": "Ge vacancy", "charge": 0}, "method": {"name": "r²SCAN supercell, relaxed in a fixed cell", "program": "dft", "known_error": "In 25 pure metals the vacancy's energy was 0.3 eV from the measured one on average and up to 1.1 eV off; no alloy or metallic compound was checked, and of magnetic compounds only two oxides, whose O vacancies were 0.3 and 0.9 eV too high."}, "notes": ["It is in a supercell of 68 atoms that repeats every 12.3 Å.", "The values leave out spin–orbit coupling."], "caution": "Some of these results are doubtful; see the notes after them.", "structure": {"cell": {"a": 8.717}, "sites": [["Ba", "2a", 0, 0, 0], ["Pt", "8c", 0.25, 0.25, 0.25], ["Ge", "24g", 0, 0.1518, 0.3566]], "relaxed_in": "r²SCAN", "starting_structure": "a calculated one from the Materials Project"}, "values": {"formation_energy_with_its_atom_put_in_its_element_eV": 1.42, "the_same_with_no_atom_moved_eV": 1.73, "element_as": "Ge (space group Fd-3m)", "change_of_net_moment_muB": 0.0}, "ground_state": {"method": "r²SCAN", "program": "dft", "energy_above_hull_meV_per_atom": 11, "magnetic_order": "none"}, "notes_on_the_results": {"notes": ["Relaxing moves the nearest atoms: 2 Ge by 0.12 to 0.39 Å outwards; 2 Pt by 0.12 Å outwards.", "A learned potential (PET-OMat) gave DFT its first guess, and found no other low minimum by pushing the atoms around this vacancy. From the undistorted crystal, DFT reached the same energy.", "The crystal lies above a mixture that has elemental Ge, so Ge's chemical potential in it may be above the element's, which would raise the energy by as much."]}, "run_times": {"this_property": ["The learned potential PET-OMat, relaxations of a supercell with a vacancy (67 atoms, 1 defect position): 41 s on 16 vCPUs (AMD EPYC).", "r²SCAN relaxation in a fixed cell, 3 runs (16 k-points): from 42 s (67 atoms, 5 steps) to 65 s (68 atoms, 4 steps) on 16 vCPUs, summing to 2.5 min.", "r²SCAN single point, 7 runs: from 13 s (17 atoms, 500 k-points) to 10 min (67 atoms, 5×5×5 k-mesh) on 16 vCPUs, summing to 17 min.", "r²SCAN single point (17 atoms, 4×4×4 k-mesh): 7 s on 4 vCPUs (AMD EPYC).", "Together these used 5.5 vCPU-hours.", "Its runs, timed or not, include those on the perfect crystal, but not any shared ones behind its element's energy."]}}